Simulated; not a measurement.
{"formula": "HgV4O10", "space_group": "C2/m", "property": "orbital make-up of the electronic states", "method": {"name": "r²SCAN+U (U = 1 eV on V), with Löwdin's projections of the states", "program": "our DFT code", "known_error": "In our tests on eleven compounds of Cr to Ni, VASP's U, which acts on other orbitals than our DFT code's, gave the d states 1 to 9 points more of the valence edge, in one made the lowest empty state another band's, and moved the d states' centre up by up to 0.4 eV and the anion's p down by up to 0.6 in the five where those were compared, while another choice of orbitals often changes a share by 10 to 60% of itself."}, "notes": ["Our DFT code projects the states on free atoms' orbitals, made orthogonal by Löwdin's method, and our own script averages over energy, so counts and shares are approximate.", "A shell's centre is the mean energy of the middle 80% of its filled states, over all its element's atoms, and its marks are the means around their 10% and 90% points. Its count includes its share of the bonds, so a formally empty shell has one too.", "What a shell has below the lowest energy that is counted, as in the 2s bands of N, O and F, is left out, so its count can be short.", "Energies are from the Fermi level, and states are counted down to −12 eV, or −17 for Hg 5d. A shell may have gaps between its marks, so its centre is a mean and needn't be a level. Weight in a distant band can pull a mark far out, and the centre too.", "The U lowers the filled states of the shell that it acts on and raises the empty ones, so these figures depend on its size.", "Densities of states are of both spins, and are converged to about 5%, except beside narrow peaks and in dips. Those at the Fermi level are averaged over about 0.1 eV, so beside a steep edge they take in its tail.", "The rest of the states lies in shells that aren't named, such as most elements' outer s, or in no orbital, as between the atoms. Most metals' empty p shells aren't projected on, so their neighbours' counts and shares take in part of that weight.", "These states are calculated without spin–orbit coupling, which would split Hg 5d.", "The remaining notes are on the crystal's structure and ground state.", "r²SCAN+U can choose the wrong magnetic order, or give one to a crystal that really has none.", "A U can give moments to a compound with one d electron that really has none, as it does the metal SrVO₃, and VO₂, whose ions really pair."], "caution": "The crystal's structure or ground state is in some doubt; see the notes after the results.", "values": {"filled_shells": {"Hg 5d": {"electrons_per_atom": 9.9, "centre_eV": -6.52, "lower_mark_eV": -7.7, "upper_mark_eV": -4.8}, "V 3d": {"electrons_per_atom": 2.9, "centre_eV": -5.08, "lower_mark_eV": -6.8, "upper_mark_eV": -2.2}, "O 2p": {"electrons_per_atom": 4.8, "centre_eV": -4.49, "lower_mark_eV": -6.7, "upper_mark_eV": -2.7}}, "states_at_the_fermi_level_per_eV_per_atom": 0.077, "mean_states_per_eV_per_atom_in_ranges_from_the_fermi_level": {"−1.5 to 0 eV": 0.044, "−0.3 to 0 eV": 0.079, "0 to 0.3 eV": 0.09, "0 to 1.5 eV": 0.33}, "shares_at_the_fermi_level_percent": {"V 3d": 78, "O 2p": 20, "the rest": 2}, "states_at_the_fermi_level_per_eV_per_atom_of_its_element": {"Hg 5d": 0.0, "V 3d": 0.22, "O 2p": 0.023}}, "structure": {"cell": {"a": 22.547, "b": 3.608, "c": 9.617, "beta": 92.05}, "sites": [["Hg", "4i", 0.0182, 0, 0.1262], ["V", "4i", 0.105, 0, 0.441], ["V", "4i", 0.2428, 0, 0.2693], ["V", "4i", 0.3124, 0, 0.9646], ["V", "4i", 0.3789, 0, 0.3007], ["O", "4i", 0.0433, 0, 0.3411], ["O", "4i", 0.1265, 0, 0.6456], ["O", "4i", 0.1619, 0, 0.3385], ["O", "4i", 0.2103, 0, 0.04], ["O", "4i", 0.2701, 0, 0.7808], ["O", "4i", 0.2808, 0, 0.4115], ["O", "4i", 0.3199, 0, 0.1672], ["O", "4i", 0.3805, 0, 0.926], ["O", "4i", 0.4002, 0, 0.5006], ["O", "4i", 0.4381, 0, 0.215]], "relaxed_in": "r²SCAN+U (U = 1 eV on V)", "starting_structure": "a calculated one from the Materials Project"}, "ground_state": {"method": "r²SCAN+U", "program": "our DFT code", "energy_above_hull_meV_per_atom": 3, "magnetic_order": "ferromagnetic", "kind_of_order_is_decided_in_this_method": false}, "notes_on_the_results": {"notes": ["Within 1.5 eV of the Fermi level the density of states, per eV and atom and averaged over about 0.1 eV, is highest (0.78) at the upper end of that range. Unaveraged, it is under 0.002, as in a gap or a very light band, from about −1.52 to −0.87 eV.", "The remaining notes are on the crystal's structure and ground state.", "The magnetic order is undecided, since the lowest states are too close to rank with confidence.", "The electrons with a U may settle in several states, and this is the lowest that a search found in this cell.", "The ground state's Fermi level lies about 0.8 eV above a gap of about 0.7 eV, with 2 electrons between them for every 30 atoms.", "The crystal comes out as a metal with its U, which suits insulators: a U favours moments, and an order of charges or orbitals that would open a gap can be missed."]}, "run_times": {"this_property": ["Our DFT code, r²SCAN+U single point with density of states (30 atoms, 400 k-points, 2,268-point k-mesh for the density of states, spin-polarised): 11 min on 16 vCPUs (AMD EPYC)."]}}